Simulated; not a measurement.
{"material": "amorphous Hf₀.₈Al₀.₂O₁.₉ on SiGe₃", "family": "amorphous insulators on silicon, germanium and other cubic channels", "design": {"channel": "SiGe3", "host": "Hf", "guest": "Al", "share": 0.2, "nitrogen": 0}, "what": "one periodic stack of amorphous Hf₀.₈Al₀.₂O₁.₉ and SiGe₃(001), with two interfaces", "formula": "Al8Hf32Ge64O92Si24", "method": "A stack is periodic, with two abrupt interfaces on SiGe₃(001), and has no native oxide, interlayer, hydrogen or fixed charge. The insulator has just enough extra anions to take the electrons of the faces' cut bonds. The channel is an unstrained, ordered cell of eight atoms, and not a random alloy. The insulator was melted and quenched between the faces by the learned potential PET-MAD, with every mass set to 25 u, under restraints that keep the channel whole, its back bonds free of anions, the anions apart and the film unpolarised. Then r²SCAN relaxed it for up to about eight steps at one k-point, with the channel's inner planes held, and lined up the two sides by the potentials at their atoms. The insulator's edges are medians over 6 cells of the glass alone, which PET-MAD quenched and r²SCAN relaxed. They are from PBE0 with 1/ε∞ of exact exchange, in one snapshot of PET-MAD's zero-point and 300 K vibrations. The channel's edges are HSE06's at r²SCAN's lattice, with the valence edge raised as spin–orbit coupling raises r²SCAN's. The code is our DFT code, but for the channel's lattice and spin–orbit shift and the glass's ε∞, which are VASP's.", "check_against_measurements": {"summary": "This method failed its check, against internal photoemission from one group on 12 channels and photoemission from seven groups on silicon. Between channels, a change in the insulator's conduction edge over the channel's valence edge was 0.68 eV off (root mean square), where 0.5 was allowed and predicting no change gives 0.70. A change of insulator was 0.69 eV off for electrons, against 0.64, and 0.87 for holes, against 0.92. Without silica, both were about twice as far off as predicting no change. Against internal photoemission, the conduction edges of insulators other than silica lay 0.5 eV too low on silicon, on average, and 0.5 eV too high on germanium. Barriers for holes were 0.7 eV too high on average, and Al₂O₃'s and HfO₂'s on silicon 0.9 to 2.3 eV too high. Nine of the alloy channels weren't compared, SiGe among them. The channel's gap, which the barrier for electrons subtracts, is unchecked, as are the density, the permittivity and the bonds.", "properties": {}}, "caveats": ["The potential feels no long-range field, and it sets where the ions near the interface end up, and so the interface's dipole. Melting eight pairs again in r²SCAN moved their mean barriers by up to 0.7 eV, and the standard errors leave that out.", "A stack has a gap if r²SCAN gives it over 0.3 eV at its one k-point. The others are averaged in, and the mean is unsound if they are the majority.", "By our own rule, a cell is partly crystallised if its cations' strongest Bragg peak is over half a perfect crystal's. Glassy ones have 0.15 to 0.4 of it, and some lie between.", "The hybrid's gaps of these glasses can miss those of real films by about 2 eV either way. Silica's is 9.9 eV against a measured 8.9 (Afanas'ev and Stesmans, 2000)."], "this_stack": {"electron_barrier_ev": 2.12, "hole_barrier_ev": 3.452, "r2scan_gap_at_one_k_point_ev": 1.198}, "mean_of_all_stacks": {"electron_barrier_ev": 2.418, "hole_barrier_ev": 3.154, "percent_with_a_gap": 100.0}, "partly_crystallised": false, "strongest_bragg_peak_of_the_cations": 0.31, "mean_atom_of_the_channel_faces": {"bonds_to_insulator_anions": 2.0, "bonds_to_insulator_cations": 0.0, "bonds_along_the_face": 0.0, "share_with_under_four_bonds": 0.0}, "largest_force_left_ev_angstrom": 0.055, "quench_ps": 13.8, "structure_from_learned_potential": {"lattice_angstrom": [[11.229, 0.0, 0.0], [0.0, 11.229, 0.0], [0.0, 0.0, 29.522]], "sites_fractional": [["Ge", 0.0298, 0.0133, 0.4732], ["Ge", 0.2262, 0.2406, 0.4717], ["Ge", 0.002, 0.475, 0.4799], ["Ge", 0.2621, 0.7665, 0.466], ["Ge", 0.4929, 0.974, 0.4749], ["Ge", 0.7702, 0.2846, 0.4661], ["Ge", 0.5058, 0.5215, 0.4789], ["Ge", 0.7704, 0.7417, 0.4842], ["Ge", 0.3842, 0.132, 0.431], ["Ge", 0.3688, 0.6136, 0.4247], ["Ge", 0.8716, 0.1175, 0.4287], ["Ge", 0.8982, 0.6303, 0.4317], ["Si", 0.122, 0.3733, 0.4232], ["Si", 0.1366, 0.8896, 0.4212], ["Si", 0.6335, 0.406, 0.4259], ["Si", 0.6347, 0.8601, 0.4305], ["Si", 0.2619, 0.0108, 0.3793], ["Si", 0.2441, 0.4956, 0.3788], ["Si", 0.7463, 0.9932, 0.3826], ["Si", 0.7629, 0.515, 0.3808], ["Ge", 0.9956, 0.2452, 0.38], ["Ge", 0.0096, 0.7573, 0.3803], ["Ge", 0.5103, 0.2629, 0.3832], ["Ge", 0.5015, 0.746, 0.3816], ["Ge", 0.1264, 0.1236, 0.3328], ["Ge", 0.3736, 0.3764, 0.3328], ["Ge", 0.1264, 0.6236, 0.3328], ["Ge", 0.3736, 0.8764, 0.3328], ["Ge", 0.6264, 0.1236, 0.3328], ["Ge", 0.8736, 0.3764, 0.3328], ["Ge", 0.6264, 0.6236, 0.3328], ["Ge", 0.8736, 0.8764, 0.3328], ["Ge", 0.0014, 0.9986, 0.2842], ["Ge", 0.2486, 0.2514, 0.2842], ["Ge", 0.0014, 0.4986, 0.2842], ["Ge", 0.2486, 0.7514, 0.2842], ["Ge", 0.5014, 0.9986, 0.2842], ["Ge", 0.7486, 0.2514, 0.2842], ["Ge", 0.5014, 0.4986, 0.2842], ["Ge", 0.7486, 0.7514, 0.2842], ["Ge", 0.3736, 0.1236, 0.2367], ["Ge", 0.3736, 0.6236, 0.2367], ["Ge", 0.8736, 0.1236, 0.2367], ["Ge", 0.8736, 0.6236, 0.2367], ["Si", 0.1264, 0.3764, 0.2367], ["Si", 0.1264, 0.8764, 0.2367], ["Si", 0.6264, 0.3764, 0.2367], ["Si", 0.6264, 0.8764, 0.2367], ["Si", 0.2486, 0.9986, 0.1902], ["Si", 0.2486, 0.4986, 0.1902], ["Si", 0.7486, 0.9986, 0.1902], ["Si", 0.7486, 0.4986, 0.1902], ["Ge", 0.0014, 0.2514, 0.1902], ["Ge", 0.0014, 0.7514, 0.1902], ["Ge", 0.5014, 0.2514, 0.1902], ["Ge", 0.5014, 0.7514, 0.1902], ["Ge", 0.1264, 0.1236, 0.1426], ["Ge", 0.3736, 0.3764, 0.1426], ["Ge", 0.1264, 0.6236, 0.1426], ["Ge", 0.3736, 0.8764, 0.1426], ["Ge", 0.6264, 0.1236, 0.1426], ["Ge", 0.8736, 0.3764, 0.1426], ["Ge", 0.6264, 0.6236, 0.1426], ["Ge", 0.8736, 0.8764, 0.1426], ["Ge", 0.9966, 0.002, 0.0909], ["Ge", 0.2449, 0.2496, 0.0956], ["Ge", 0.9983, 0.5058, 0.0921], ["Ge", 0.2458, 0.7496, 0.0907], ["Ge", 0.4965, 0.0046, 0.0921], ["Ge", 0.7472, 0.2492, 0.0917], ["Ge", 0.4977, 0.5071, 0.0911], ["Ge", 0.7452, 0.7518, 0.0913], ["Ge", 0.3511, 0.1179, 0.0452], ["Ge", 0.3639, 0.622, 0.0381], ["Ge", 0.8612, 0.1162, 0.0394], ["Ge", 0.8689, 0.6256, 0.041], ["Si", 0.1279, 0.376, 0.0492], ["Si", 0.1205, 0.8766, 0.0438], ["Si", 0.6264, 0.3823, 0.0461], ["Si", 0.6198, 0.8805, 0.0442], ["Si", 0.245, 0.9789, 0.9919], ["Si", 0.2626, 0.4602, 0.9957], ["Si", 0.7555, 0.9668, 0.9899], ["Si", 0.7705, 0.4741, 0.9964], ["Ge", 0.9866, 0.2696, 0.0013], ["Ge", 0.9811, 0.7725, 0.9928], ["Ge", 0.4719, 0.2685, 0.0083], ["Ge", 0.4694, 0.7852, 0.9951], ["O", 0.5867, 0.3433, 0.8958], ["O", 0.0484, 0.2511, 0.9454], ["O", 0.1801, 0.9526, 0.6086], ["O", 0.1671, 0.0493, 0.8492], ["O", 0.016, 0.3182, 0.7042], ["O", 0.8844, 0.3724, 0.4936], ["O", 0.8302, 0.2155, 0.7678], ["Hf", 0.7948, 0.6454, 0.5795], ["Hf", 0.7293, 0.4625, 0.8841], ["O", 0.6674, 0.802, 0.7085], ["Hf", 0.4448, 0.4119, 0.8606], ["O", 0.6607, 0.0967, 0.8498], ["Al", 0.6362, 0.7999, 0.6464], ["O", 0.8035, 0.602, 0.8488], ["O", 0.3624, 0.6657, 0.7412], ["O", 0.6564, 0.1799, 0.6999], ["Al", 0.3513, 0.7994, 0.6365], ["O", 0.071, 0.4874, 0.5346], ["O", 0.6868, 0.993, 0.9414], ["Hf", 0.3355, 0.7229, 0.8191], ["Hf", 0.8302, 0.0679, 0.6441], ["Al", 0.9511, 0.8578, 0.565], ["Hf", 0.1636, 0.6286, 0.5706], ["Hf", 0.8603, 0.7045, 0.7031], ["O", 0.508, 0.3695, 0.801], ["O", 0.0016, 0.0972, 0.6716], ["O", 0.6552, 0.9655, 0.6455], ["O", 0.5112, 0.6618, 0.5069], ["O", 0.3287, 0.731, 0.5814], ["O", 0.8245, 0.2556, 0.6435], ["O", 0.8161, 0.8128, 0.5368], ["O", 0.027, 0.7747, 0.6936], ["O", 0.1034, 0.9841, 0.7431], ["O", 0.2404, 0.3181, 0.5232], ["Hf", 0.9567, 0.5994, 0.8112], ["Hf", 0.5647, 0.0683, 0.5909], ["Al", 0.12, 0.3499, 0.5718], ["Hf", 0.9036, 0.2816, 0.8302], ["Hf", 0.6497, 0.9956, 0.7241], ["O", 0.868, 0.8816, 0.9769], ["O", 0.7028, 0.8373, 0.8676], ["O", 0.9879, 0.7024, 0.5785], ["O", 0.5976, 0.2803, 0.5992], ["O", 0.4715, 0.9076, 0.738], ["O", 0.4845, 0.7463, 0.6646], ["Hf", 0.2957, 0.0879, 0.6164], ["Hf", 0.413, 0.4797, 0.7562], ["O", 0.5659, 0.1204, 0.7703], ["Hf", 0.0884, 0.9405, 0.6651], ["O", 0.8934, 0.5418, 0.6851], ["O", 0.2481, 0.0672, 0.6827], ["O", 0.0402, 0.7335, 0.9404], ["O", 0.9755, 0.9425, 0.8765], ["Hf", 0.8072, 0.9851, 0.8464], ["Hf", 0.9704, 0.1234, 0.7392], ["Al", 0.6001, 0.8818, 0.9113], ["O", 0.3643, 0.5468, 0.8188], ["O", 0.8077, 0.4714, 0.5965], ["O", 0.722, 0.5188, 0.9482], ["O", 0.085, 0.2498, 0.8618], ["O", 0.9848, 0.4226, 0.7969], ["O", 0.2239, 0.637, 0.6457], ["O", 0.0701, 0.5613, 0.8685], ["O", 0.1021, 0.4429, 0.626], ["Hf", 0.0795, 0.921, 0.8137], ["O", 0.4742, 0.4142, 0.5199], ["Hf", 0.097, 0.4042, 0.9011], ["O", 0.9357, 0.9341, 0.6176], ["O", 0.1219, 0.1331, 0.4899], ["O", 0.3447, 0.0662, 0.7925], ["Hf", 0.5191, 0.9916, 0.8171], ["O", 0.5564, 0.96, 0.5315], ["Hf", 0.477, 0.7897, 0.5511], ["O", 0.5825, 0.5602, 0.8576], ["Hf", 0.1935, 0.6756, 0.7121], ["Hf", 0.9398, 0.3965, 0.6496], ["Hf", 0.5407, 0.282, 0.6627], ["O", 0.8292, 0.6845, 0.7705], ["O", 0.354, 0.8913, 0.9777], ["O", 0.57, 0.6312, 0.7637], ["O", 0.2221, 0.2439, 0.6012], ["O", 0.8757, 0.3784, 0.9861], ["O", 0.7025, 0.2413, 0.5163], ["Hf", 0.7875, 0.29, 0.5737], ["Hf", 0.2951, 0.9734, 0.7376], ["O", 0.0213, 0.9355, 0.5231], ["O", 0.3727, 0.3741, 0.9789], ["O", 0.0891, 0.5873, 0.757], ["O", 0.9261, 0.0014, 0.7939], ["O", 0.6819, 0.9303, 0.7887], ["O", 0.494, 0.9836, 0.8862], ["Hf", 0.5524, 0.1599, 0.901], ["O", 0.8244, 0.0083, 0.7102], ["O", 0.2827, 0.3436, 0.776], ["O", 0.4617, 0.1296, 0.6482], ["O", 0.9041, 0.3956, 0.8846], ["O", 0.5489, 0.3873, 0.7203], ["O", 0.1791, 0.4876, 0.9524], ["O", 0.9696, 0.2959, 0.5795], ["O", 0.491, 0.8038, 0.8234], ["O", 0.2532, 0.4798, 0.7071], ["Hf", 0.2487, 0.2137, 0.8269], ["O", 0.0915, 0.2155, 0.7781], ["O", 0.184, 0.6964, 0.5099], ["O", 0.2738, 0.4829, 0.5801], ["O", 0.1665, 0.0296, 0.9501], ["O", 0.3979, 0.3842, 0.6394], ["O", 0.5315, 0.1791, 0.9653], ["O", 0.8811, 0.1409, 0.8734], ["Al", 0.5131, 0.7468, 0.7256], ["O", 0.7379, 0.3547, 0.8231], ["Hf", 0.6603, 0.6924, 0.8197], ["Hf", 0.053, 0.0938, 0.9014], ["Al", 0.2593, 0.4737, 0.6439], ["O", 0.4154, 0.1509, 0.5631], ["O", 0.6192, 0.7402, 0.5881], ["Hf", 0.3869, 0.3335, 0.5687], ["O", 0.264, 0.3735, 0.8706], ["O", 0.2397, 0.7559, 0.8716], ["O", 0.4273, 0.9257, 0.6054], ["O", 0.228, 0.8277, 0.7788], ["O", 0.2575, 0.8396, 0.6847], ["O", 0.7404, 0.608, 0.5152], ["O", 0.5419, 0.7674, 0.9428], ["O", 0.7454, 0.1043, 0.5845], ["Al", 0.0968, 0.71, 0.8875], ["Hf", 0.1171, 0.3927, 0.751], ["O", 0.784, 0.7298, 0.6414], ["Hf", 0.6484, 0.2752, 0.7673], ["O", 0.4157, 0.2119, 0.8616], ["O", 0.3753, 0.8656, 0.4927], ["O", 0.0267, 0.7562, 0.8321]]}, "structure_after_r2scan": {"lattice_angstrom": [[11.229, 0.0, 0.0], [0.0, 11.229, 0.0], [0.0, 0.0, 29.522]], "sites_fractional": [["Ge", 0.0285, 0.0119, 0.4744], ["Ge", 0.2224, 0.2349, 0.4718], ["Ge", 0.9945, 0.4658, 0.483], ["Ge", 0.2611, 0.7672, 0.4675], ["Ge", 0.4915, 0.9701, 0.4751], ["Ge", 0.7633, 0.2788, 0.4682], ["Ge", 0.5049, 0.5213, 0.4794], ["Ge", 0.7651, 0.7348, 0.486], ["Ge", 0.3841, 0.1301, 0.4327], ["Ge", 0.3649, 0.6123, 0.4263], ["Ge", 0.8686, 0.1154, 0.4304], ["Ge", 0.8967, 0.6271, 0.4344], ["Si", 0.1183, 0.3703, 0.4251], ["Si", 0.1354, 0.8888, 0.4227], ["Si", 0.6337, 0.4048, 0.4272], ["Si", 0.632, 0.8572, 0.4314], ["Si", 0.2609, 0.0094, 0.3798], ["Si", 0.2413, 0.4938, 0.3793], ["Si", 0.7452, 0.9915, 0.3827], ["Si", 0.7622, 0.5135, 0.381], ["Ge", 0.9935, 0.2432, 0.3804], ["Ge", 0.0084, 0.7548, 0.3811], ["Ge", 0.5092, 0.2619, 0.3835], ["Ge", 0.4994, 0.7433, 0.3817], ["Ge", 0.1264, 0.1236, 0.3328], ["Ge", 0.3736, 0.3764, 0.3328], ["Ge", 0.1264, 0.6236, 0.3328], ["Ge", 0.3736, 0.8764, 0.3328], ["Ge", 0.6264, 0.1236, 0.3328], ["Ge", 0.8736, 0.3764, 0.3328], ["Ge", 0.6264, 0.6236, 0.3328], ["Ge", 0.8736, 0.8764, 0.3328], ["Ge", 0.0014, 0.9986, 0.2842], ["Ge", 0.2486, 0.2514, 0.2842], ["Ge", 0.0014, 0.4986, 0.2842], ["Ge", 0.2486, 0.7514, 0.2842], ["Ge", 0.5014, 0.9986, 0.2842], ["Ge", 0.7486, 0.2514, 0.2842], ["Ge", 0.5014, 0.4986, 0.2842], ["Ge", 0.7486, 0.7514, 0.2842], ["Ge", 0.3736, 0.1236, 0.2367], ["Ge", 0.3736, 0.6236, 0.2367], ["Ge", 0.8736, 0.1236, 0.2367], ["Ge", 0.8736, 0.6236, 0.2367], ["Si", 0.1264, 0.3764, 0.2367], ["Si", 0.1264, 0.8764, 0.2367], ["Si", 0.6264, 0.3764, 0.2367], ["Si", 0.6264, 0.8764, 0.2367], ["Si", 0.2486, 0.9986, 0.1902], ["Si", 0.2486, 0.4986, 0.1902], ["Si", 0.7486, 0.9986, 0.1902], ["Si", 0.7486, 0.4986, 0.1902], ["Ge", 0.0014, 0.2514, 0.1902], ["Ge", 0.0014, 0.7514, 0.1902], ["Ge", 0.5014, 0.2514, 0.1902], ["Ge", 0.5014, 0.7514, 0.1902], ["Ge", 0.1264, 0.1236, 0.1426], ["Ge", 0.3736, 0.3764, 0.1426], ["Ge", 0.1264, 0.6236, 0.1426], ["Ge", 0.3736, 0.8764, 0.1426], ["Ge", 0.6264, 0.1236, 0.1426], ["Ge", 0.8736, 0.3764, 0.1426], ["Ge", 0.6264, 0.6236, 0.1426], ["Ge", 0.8736, 0.8764, 0.1426], ["Ge", 0.9955, 0.0022, 0.0922], ["Ge", 0.2459, 0.2488, 0.0968], ["Ge", 0.9979, 0.5056, 0.0934], ["Ge", 0.2467, 0.749, 0.0921], ["Ge", 0.4962, 0.0046, 0.0933], ["Ge", 0.747, 0.2496, 0.0925], ["Ge", 0.4972, 0.5073, 0.0921], ["Ge", 0.7458, 0.7513, 0.0923], ["Ge", 0.3526, 0.1177, 0.0462], ["Ge", 0.3638, 0.6222, 0.0389], ["Ge", 0.8614, 0.1162, 0.0403], ["Ge", 0.8693, 0.6249, 0.042], ["Si", 0.1274, 0.3753, 0.0516], ["Si", 0.1206, 0.8762, 0.0467], ["Si", 0.6257, 0.3823, 0.0474], ["Si", 0.6197, 0.88, 0.0463], ["Si", 0.2441, 0.9781, 0.9957], ["Si", 0.2611, 0.4594, 0.9992], ["Si", 0.7572, 0.9643, 0.9935], ["Si", 0.7704, 0.4728, 0.9989], ["Ge", 0.9879, 0.2691, 0.0046], ["Ge", 0.9852, 0.7715, 0.9962], ["Ge", 0.4736, 0.2674, 0.0106], ["Ge", 0.4704, 0.786, 0.9978], ["O", 0.5878, 0.3446, 0.8974], ["O", 0.0466, 0.25, 0.9485], ["O", 0.2058, 0.9271, 0.6151], ["O", 0.1672, 0.0487, 0.8523], ["O", 0.0069, 0.3093, 0.7084], ["O", 0.8764, 0.3634, 0.5], ["O", 0.829, 0.2133, 0.7705], ["Hf", 0.7938, 0.6412, 0.5815], ["Hf", 0.7316, 0.463, 0.885], ["O", 0.6656, 0.8095, 0.7097], ["Hf", 0.4462, 0.4134, 0.8619], ["O", 0.6619, 0.0964, 0.8527], ["Al", 0.6352, 0.8026, 0.6475], ["O", 0.8061, 0.6035, 0.8504], ["O", 0.3599, 0.663, 0.7432], ["O", 0.6534, 0.1864, 0.7034], ["Al", 0.3455, 0.8186, 0.636], ["O", 0.0665, 0.4835, 0.5374], ["O", 0.6897, 0.9901, 0.9451], ["Hf", 0.3389, 0.7214, 0.8215], ["Hf", 0.8389, 0.0607, 0.6422], ["Al", 0.9527, 0.8505, 0.5649], ["Hf", 0.1629, 0.6264, 0.5717], ["Hf", 0.8629, 0.6978, 0.7044], ["O", 0.5061, 0.3669, 0.8023], ["O", 0.0078, 0.0901, 0.6721], ["O", 0.6612, 0.9686, 0.6448], ["O", 0.5114, 0.6615, 0.508], ["O", 0.3331, 0.7277, 0.5852], ["O", 0.8268, 0.2459, 0.6446], ["O", 0.8165, 0.8062, 0.5385], ["O", 0.0276, 0.7712, 0.6965], ["O", 0.1041, 0.9839, 0.7446], ["O", 0.2388, 0.3145, 0.5233], ["Hf", 0.9609, 0.6015, 0.8137], ["Hf", 0.5744, 0.0713, 0.5891], ["Al", 0.1207, 0.3437, 0.5733], ["Hf", 0.9043, 0.2799, 0.8316], ["Hf", 0.6521, 0.999, 0.7258], ["O", 0.8695, 0.8786, 0.9821], ["O", 0.7041, 0.8389, 0.8698], ["O", 0.9875, 0.6969, 0.5806], ["O", 0.61, 0.2724, 0.6019], ["O", 0.4709, 0.9088, 0.7431], ["O", 0.4803, 0.7602, 0.6661], ["Hf", 0.3054, 0.0838, 0.6177], ["Hf", 0.4085, 0.4762, 0.7573], ["O", 0.5684, 0.1208, 0.7735], ["Hf", 0.0937, 0.9333, 0.6681], ["O", 0.8992, 0.535, 0.6883], ["O", 0.254, 0.0624, 0.6841], ["O", 0.0462, 0.7367, 0.9436], ["O", 0.9748, 0.942, 0.8783], ["Hf", 0.8076, 0.986, 0.8475], ["Hf", 0.9697, 0.125, 0.7393], ["Al", 0.6012, 0.883, 0.9135], ["O", 0.3669, 0.5447, 0.8201], ["O", 0.8095, 0.4669, 0.5998], ["O", 0.7242, 0.5151, 0.9501], ["O", 0.0864, 0.2484, 0.8655], ["O", 0.987, 0.4237, 0.8005], ["O", 0.208, 0.6253, 0.6458], ["O", 0.066, 0.5603, 0.8727], ["O", 0.1037, 0.4207, 0.6312], ["Hf", 0.0797, 0.9232, 0.8159], ["O", 0.4747, 0.4183, 0.5225], ["Hf", 0.0969, 0.4026, 0.9039], ["O", 0.947, 0.9246, 0.6186], ["O", 0.1162, 0.1334, 0.4929], ["O", 0.3445, 0.0708, 0.7949], ["Hf", 0.5193, 0.9916, 0.8191], ["O", 0.5589, 0.9608, 0.5312], ["Hf", 0.4772, 0.7875, 0.5522], ["O", 0.5838, 0.5615, 0.8591], ["Hf", 0.1932, 0.6672, 0.7113], ["Hf", 0.938, 0.3872, 0.6507], ["Hf", 0.542, 0.2821, 0.6634], ["O", 0.8348, 0.6854, 0.7719], ["O", 0.3536, 0.891, 0.9819], ["O", 0.5724, 0.6398, 0.765], ["O", 0.2231, 0.2332, 0.601], ["O", 0.877, 0.3781, 0.991], ["O", 0.6912, 0.2377, 0.5181], ["Hf", 0.7913, 0.2864, 0.5725], ["Hf", 0.2961, 0.9734, 0.741], ["O", 0.0229, 0.9335, 0.5249], ["O", 0.3705, 0.3724, 0.9833], ["O", 0.0934, 0.5848, 0.7596], ["O", 0.9265, 0.0022, 0.7953], ["O", 0.6839, 0.9316, 0.7905], ["O", 0.4953, 0.9852, 0.8885], ["Hf", 0.5525, 0.1627, 0.9025], ["O", 0.8247, 0.0156, 0.7105], ["O", 0.2773, 0.3434, 0.7787], ["O", 0.4656, 0.1286, 0.6495], ["O", 0.9028, 0.3922, 0.8872], ["O", 0.5435, 0.3899, 0.7212], ["O", 0.1764, 0.4853, 0.956], ["O", 0.9716, 0.2884, 0.5816], ["O", 0.4932, 0.8034, 0.8277], ["O", 0.2536, 0.474, 0.7082], ["Hf", 0.248, 0.2145, 0.8296], ["O", 0.0859, 0.2156, 0.7819], ["O", 0.1859, 0.6996, 0.5128], ["O", 0.2642, 0.4753, 0.5814], ["O", 0.1641, 0.0291, 0.9544], ["O", 0.3965, 0.3796, 0.6386], ["O", 0.5331, 0.1787, 0.9672], ["O", 0.8824, 0.1409, 0.8755], ["Al", 0.5113, 0.7515, 0.7267], ["O", 0.7384, 0.3551, 0.8248], ["Hf", 0.6615, 0.6938, 0.8213], ["Hf", 0.0522, 0.0925, 0.9042], ["Al", 0.2561, 0.4651, 0.6448], ["O", 0.4217, 0.1525, 0.5643], ["O", 0.6193, 0.7406, 0.5899], ["Hf", 0.3825, 0.3312, 0.5674], ["O", 0.2646, 0.3746, 0.8735], ["O", 0.2498, 0.7393, 0.8764], ["O", 0.4352, 0.9316, 0.6047], ["O", 0.2343, 0.8378, 0.786], ["O", 0.2584, 0.8326, 0.6901], ["O", 0.7385, 0.6014, 0.5184], ["O", 0.5422, 0.769, 0.9454], ["O", 0.7584, 0.0985, 0.5823], ["Al", 0.1026, 0.7066, 0.8908], ["Hf", 0.1125, 0.3903, 0.7527], ["O", 0.7799, 0.7228, 0.6444], ["Hf", 0.6475, 0.2769, 0.7684], ["O", 0.4143, 0.2137, 0.8644], ["O", 0.3737, 0.865, 0.4952], ["O", 0.0354, 0.7561, 0.8354]]}, "definitions": "The barrier for holes is the channel's valence edge less the insulator's, and that for electrons is the insulator's conduction edge less the channel's. By our own rule, the glass's valence edge passes over one filled level for every 20 anions, which in oxides usually puts it 0.2 to 0.7 eV under the highest, and with nitrogen can put it further. Its conduction edge passes over up to as many empty levels that are spread over fewer than ten atoms.", "run_times": ["r²SCAN and HSE06 on the channel's crystal in our DFT code (8 atoms): 227 s on 16 vCPUs (AMD EPYC).", "melt, quench and vibrations of the glass with PET-MAD, 6 runs (116 atoms): 1,861 to 2,797 s each on 4 vCPUs (AMD EPYC).", "r²SCAN relaxation of the glass in our DFT code, 6 runs (116 atoms): 190 to 754 s each on 16 vCPUs (AMD EPYC, Intel Xeon).", "levels of the glass in our DFT code, once with HSE06 and twice with dielectric-dependent PBE0, 6 runs (116 atoms): 586 to 992 s each on 16 vCPUs (AMD EPYC, Intel Xeon).", "melt and quench of the insulator on the channel with PET-MAD, 10 runs (220 atoms): 720 to 1,123 s each on 16 vCPUs (AMD EPYC, Intel Xeon).", "r²SCAN relaxation of the stack in our DFT code, 10 runs (220 atoms): 225 to 613 s each on 16 vCPUs (Intel Xeon)."]}